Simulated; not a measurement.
{"formula": "Pt3Bi2Se2", "space_group": "I2_13", "property": "Bader charges", "method": {"name": "r²SCAN, with Bader's analysis of the density", "program": "our DFT code", "known_error": "In our tests on over 100 crystals, our DFT code's and VASP's mean charges of an element differed by 0.01 e in the median, and by about 0.3 e at most, in perchlorates, where our DFT code's match a calculation with all the electrons."}, "notes": ["A Bader charge is not an oxidation state: in a salt it's usually smaller, and in an alloy it also counts how the atoms share the space.", "Our own script averages the atoms' charges, and gives any maximum of the density on a bond between two like atoms of a non-metal or metalloid to those atoms.", "Electrons between the atoms, as in an electride, count as an atom's unless the density has a maximum there.", "The values leave out spin–orbit coupling."], "values": {"mean_charges_e": {"Pt": -0.41, "Bi": 0.83, "Se": -0.22}, "mean_basin_volumes_Å3": {"Pt": 21.8, "Bi": 23.8, "Se": 23.2}}, "structure": {"cell": {"a": 8.608}, "sites": [["Pt", "12b", 0.2969, 0, 0.25], ["Bi", "8a", 0.0173, 0.0173, 0.0173], ["Se", "8a", 0.2821, 0.2821, 0.2821]], "relaxed_in": "r²SCAN", "starting_structure": "a calculated one from the Materials Project"}, "ground_state": {"method": "r²SCAN", "program": "our DFT code", "energy_above_hull_meV_per_atom": 22, "magnetic_order": "none"}, "run_times": {"this_property": ["Our DFT code, r²SCAN single point with Bader charges (14 atoms, 256 k-points): 38 s on 4 vCPUs (AMD EPYC)."]}}